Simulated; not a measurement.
{"formula": "Ta6Mo5Au", "space_group": "Immm", "property": "orbital make-up of the electronic states", "method": {"name": "r²SCAN, with Löwdin's projections of the states", "program": "our DFT code", "known_error": "In our tests on 61 crystals, our DFT code and VASP agreed within 0.05 eV on a centre and 1 point on a share nine times in ten, but another choice of orbitals often changes a share by 10 to 60% of itself, and typically moves a centre by 0.1 eV, or by 0.3 for an early metal's d and 0.7 for a metal's p."}, "notes": ["Our DFT code projects the states on free atoms' orbitals, made orthogonal by Löwdin's method, and our own script averages over energy, so counts and shares are approximate.", "A shell's centre is the mean energy of the middle 80% of its filled states, over all its element's atoms, and its marks are the means around their 10% and 90% points. Its count includes its share of the bonds, so a formally empty shell has one too.", "Energies are from the Fermi level, and states are counted down to −12 eV, or −17 for Ta 5d and Mo 4d. A shell may have gaps between its marks, so its centre is a mean and needn't be a level. Weight in a distant band can pull a mark far out, and the centre too.", "Densities of states are of both spins, and are converged to about 5%, except beside narrow peaks and in dips. Those at the Fermi level are averaged over about 0.1 eV, so beside a steep edge they take in its tail.", "The rest of the states lies in shells that aren't named, such as most elements' outer s, or in no orbital, as between the atoms. Most metals' empty p shells aren't projected on, so their neighbours' counts and shares take in part of that weight.", "These states are calculated without spin–orbit coupling, which would split Au 5d and Ta 5d."], "structure": {"cell": {"a": 4.561, "b": 6.473, "c": 13.641}, "sites": [["Ta", "4g", 0, 0.2352, 0], ["Ta", "8l", 0, 0.2566, 0.3292], ["Mo", "2b", 0, 0.5, 0.5], ["Mo", "4i", 0, 0, 0.1677], ["Mo", "4j", 0.5, 0, 0.338], ["Au", "2c", 0.5, 0.5, 0]], "relaxed_in": "r²SCAN", "starting_structure": "a calculated one from the Alexandria database"}, "values": {"filled_shells": {"Ta 5d": {"electrons_per_atom": 3.9, "centre_eV": -2.39, "lower_mark_eV": -4.7, "upper_mark_eV": -0.8}, "Mo 4d": {"electrons_per_atom": 5.4, "centre_eV": -2.21, "lower_mark_eV": -4.2, "upper_mark_eV": -0.7}, "Au 5d": {"electrons_per_atom": 9.4, "centre_eV": -6.03, "lower_mark_eV": -6.4, "upper_mark_eV": -3.9}}, "states_at_the_fermi_level_per_eV_per_atom": 0.49, "mean_states_per_eV_per_atom_in_ranges_from_the_fermi_level": {"−1.5 to 0 eV": 0.96, "−0.3 to 0 eV": 0.49, "0 to 0.3 eV": 0.59, "0 to 1.5 eV": 0.51}, "shares_at_the_fermi_level_percent": {"Mo 4d": 43, "Ta 5d": 36, "Au 5d": 3, "the rest": 17}, "states_at_the_fermi_level_per_eV_per_atom_of_its_element": {"Ta 5d": 0.36, "Mo 4d": 0.51, "Au 5d": 0.19}}, "ground_state": {"method": "r²SCAN", "program": "our DFT code", "energy_above_hull_meV_per_atom": 16, "magnetic_order": "none"}, "notes_on_the_results": {"notes": ["Within 1.5 eV of the Fermi level the density of states, per eV and atom and averaged over about 0.1 eV, is highest (1.35) at −1.45 eV. It stays above half of that from −2.63 to −0.43 eV, which reaches beyond those 1.5 eV. Within 1.5 eV of the Fermi level it is lowest (0.33) at +0.70 eV."]}, "run_times": {"this_property": ["Our DFT code, r²SCAN single point with density of states (12 atoms, 8×8×8 k-mesh, 15×15×15 k-mesh for the density of states): 52 s on 16 vCPUs (AMD EPYC)."]}}